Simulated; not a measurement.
{"material": "amorphous SiO₂/largely crystalline HfO₂ with an oxide layer of 75% Mg and 25% B", "family": "dipole layers between amorphous silica and largely crystalline hafnia", "design": {"dopant": "Mg", "codopant": "B", "share": 25}, "added_cations_1e14_per_cm2": {"B": 1.81, "Mg": 5.44}, "method": "Learned potentials made this structure. NEP89 quenched the two films, and PET-MAD relaxed them, and then, with every mass set to 25 u, melted the middle of the stack at 5000 K, held it at 3200 K for 4.5 ps, cooled it to 1400 K in 9 ps and then to 100 K, and relaxed it. r²SCAN at 500 eV (PAW, Γ point, dipole correction) then relaxed it for up to 12 steps, towards 0.12 eV/Å. Atoms tagged 0 stayed where the potentials put them, and those tagged 2 moved as one body. The undoped stacks' and crystalline oxides' values were calculated beforehand in the DFT code, with the same PAW files. A threshold shift is the vacuum step of a blank, which is the same stack with a layer of HfO₂, less this stack's.", "check_against_measurements": "This method missed its check: for six elements, differences between mean shifts were 0.32 V off, where 0.25 was allowed and predicting no change gives 0.44. That supports a large change's direction, and not its size. The other quantities are unchecked.", "limits": "There is no silicon channel, gate metal or fixed charge, and the layer was put at the interface by hand. The potentials have no explicit long-range electrostatics. PET-MAD's energies favour large dipoles more than r²SCAN's do, so it probably exaggerates differences between layers. The slab's free faces can set its gap. The melt's height is fixed by an assumed volume for each oxide, which the added thickness mostly repeats.", "note": "This is one small glass. Its step scatters from glass to glass by 0.6 to 1.2 V, depending on the layer, so only the mean of many is a prediction. A state's shares are as the DFT code divides it among the atoms, and another division would give other shares.", "zero_of_the_shifts": "The blank only adds HfO₂ to HfO₂, which should shift nothing, yet its vacuum step lies 0.26 ± 0.05 V from that of the stack with no layer, for an unknown cause. So the zero of these shifts is unsure by about that much, and those from the blank were mostly more negative than the measured ones. This layer's mean shift is negative from the blank and positive from the stack with no layer, so the calculation doesn't show which way it moves a threshold.", "threshold_shift_of_all_cells_V": {"mean": -0.248, "standard_error": 0.075, "cells": 127, "mean_from_the_stack_with_no_layer": 0.017}, "r2SCAN": {"vacuum_step_hafnia_less_silica_eV": -0.589, "slab_gap_eV": 3.838, "highest_filled_state_shares": {"Si": 0.0, "O": 0.96, "Hf": 0.04, "B": 0.0, "Mg": 0.0}, "lowest_empty_state_shares": {"Si": 0.02, "O": 0.43, "Hf": 0.53, "B": 0.01, "Mg": 0.01}, "threshold_shift_V": -1.812, "largest_force_left_eV_per_angstrom": 0.079, "dopants": {"B": {"effective_coordination_number": 2.98, "oxygen_bond_angstrom": 1.375, "share_of_its_oxygens_on_Si": 0.17, "share_of_its_oxygens_on_Hf": 0.67}, "Mg": {"effective_coordination_number": 3.82, "oxygen_bond_angstrom": 2.011, "share_of_its_oxygens_on_Si": 0.71, "share_of_its_oxygens_on_Hf": 0.48}}, "Si_O_Si_bridges": 37, "oxygens_on_one_Si": 22, "O_O_bonds": 0}, "structure_from_the_learned_potentials": {"cell_angstrom": [10.5, 10.5, 28.0], "elements": "Si O O O O O Si Si Si O O Si O O O O Si O Si O O Si Si O O O Si O O Si O O Si Si O Si O Si O O Si Si Si O O O O O Si O O O O O O O O O Si O O O Si O Si O Si O O O Si O Hf Hf Hf O O O O O O O O O O O O Hf Hf Hf O O Hf Hf Hf O Hf Hf O Hf Hf O O O O O Hf O O O Hf Hf O Hf O O O Hf O Hf O O O O O O O O Hf O O O O O O Hf Hf Hf O Hf O O O O B Mg O Mg O O Mg Mg Mg O O O O O Mg B O", "tags": "11100010111010010101100000010100011110001100100101010010101101101001010122221122211221111112112221212121112211112111221221111222221221212221112211111111111111111", "positions_angstrom": [[9.983, 6.932, 11.672], [8.706, 5.125, 9.782], [3.648, 7.578, 9.817], [1.648, 9.165, 5.53], [3.771, 7.743, 5.152], [7.476, 1.032, 5.793], [5.102, 2.573, 12.464], [8.667, 5.42, 8.206], [5.496, 4.973, 14.484], [8.268, 9.34, 8.334], [7.173, 1.133, 9.764], [5.131, 8.196, 5.939], [8.736, 8.711, 14.992], [7.151, 5.95, 8.086], [3.136, 3.356, 7.095], [6.911, 5.761, 14.347], [9.757, 3.975, 6.184], [0.684, 6.056, 11.067], [4.71, 3.02, 7.067], [5.862, 3.013, 11.011], [1.903, 4.367, 9.294], [0.182, 9.459, 6.146], [2.316, 7.725, 5.848], [6.136, 0.165, 7.815], [9.752, 8.157, 5.809], [8.655, 4.036, 7.372], [6.038, 0.501, 6.256], [5.861, 6.322, 11.071], [9.465, 2.635, 5.379], [1.842, 4.912, 10.862], [4.958, 1.707, 6.129], [1.26, 6.576, 5.429], [10.224, 6.617, 5.994], [4.314, 6.878, 11.162], [3.511, 2.446, 12.375], [5.693, 1.854, 9.815], [3.091, 5.724, 16.638], [5.891, 5.716, 7.097], [1.317, 1.88, 8.397], [0.708, 3.971, 6.901], [7.095, 10.134, 9.001], [1.917, 2.419, 12.686], [0.189, 0.71, 8.556], [9.818, 6.382, 7.565], [8.375, 3.749, 13.437], [0.458, 9.828, 7.722], [9.933, 0.17, 5.43], [6.425, 9.175, 10.177], [9.016, 1.282, 6.146], [4.361, 8.244, 12.095], [6.062, 6.858, 5.923], [10.488, 10.488, 9.977], [9.345, 1.273, 7.767], [4.539, 5.926, 7.989], [3.257, 5.611, 11.354], [2.402, 7.455, 7.458], [9.537, 5.837, 14.741], [9.585, 5.311, 5.256], [3.144, 6.66, 15.274], [1.382, 3.674, 11.786], [4.741, 8.423, 7.51], [4.365, 6.134, 14.35], [7.565, 9.595, 14.187], [5.104, 2.772, 8.612], [8.372, 5.29, 13.784], [5.697, 9.625, 5.433], [1.774, 3.389, 7.966], [9.261, 7.861, 10.586], [5.662, 4.224, 6.498], [5.474, 3.922, 13.255], [3.788, 7.325, 8.265], [4.683, 0.729, 10.39], [4.452, 4.476, 22.408], [7.953, 9.729, 22.426], [6.202, 1.812, 21.311], [7.952, 0.697, 21.034], [8.086, 3.684, 16.566], [3.282, 8.231, 15.782], [6.204, 8.434, 22.796], [4.454, 3.223, 20.823], [7.956, 8.478, 20.841], [10.12, 4.363, 17.738], [4.598, 1.993, 17.173], [6.2, 5.624, 22.841], [6.199, 0.378, 22.847], [1.783, 6.576, 14.449], [4.904, 4.397, 18.308], [3.488, 3.694, 17.004], [4.561, 6.275, 18.552], [5.103, 9.02, 16.561], [5.183, 4.07, 15.78], [4.452, 0.696, 21.026], [0.963, 5.912, 18.441], [0.86, 2.36, 18.488], [4.452, 9.73, 22.423], [0.952, 0.697, 21.027], [0.952, 4.478, 22.414], [7.894, 0.47, 18.692], [4.455, 8.476, 20.84], [5.392, 9.936, 11.77], [7.951, 4.476, 22.412], [10.352, 1.8, 15.344], [2.702, 0.38, 22.844], [6.295, 6.971, 19.281], [0.602, 0.237, 17.546], [6.326, 1.751, 19.149], [2.704, 7.066, 21.32], [9.699, 3.184, 22.787], [9.577, 1.665, 19.185], [2.632, 1.608, 19.161], [4.492, 0.807, 18.723], [1.71, 9.149, 17.076], [9.705, 8.437, 22.797], [8.098, 7.424, 18.493], [3.507, 9.866, 17.657], [8.683, 9.234, 17.797], [7.953, 5.952, 21.028], [9.702, 1.815, 21.315], [2.039, 4.159, 18.466], [9.704, 7.067, 21.322], [2.704, 5.625, 22.841], [0.754, 9.414, 15.351], [6.179, 9.537, 15.027], [9.833, 6.867, 19.246], [2.68, 6.904, 19.091], [2.704, 3.185, 22.779], [0.948, 3.224, 20.829], [9.704, 0.38, 22.848], [2.702, 1.813, 21.31], [7.952, 3.224, 20.826], [0.046, 8.057, 12.762], [9.702, 5.625, 22.842], [0.954, 5.949, 21.027], [1.738, 2.531, 16.567], [0.953, 8.475, 20.84], [9.538, 10.468, 16.05], [0.952, 9.731, 22.422], [6.203, 7.067, 21.32], [6.201, 3.182, 22.78], [0.079, 7.498, 14.796], [5.659, 1.121, 12.905], [5.436, 7.198, 16.997], [4.454, 5.949, 21.023], [2.702, 8.437, 22.794], [1.088, 2.369, 15.35], [8.503, 2.502, 14.916], [8.342, 0.528, 14.331], [6.332, 3.182, 17.384], [8.088, 1.129, 16.892], [7.193, 9.144, 12.664], [7.134, 4.715, 10.911], [9.852, 8.68, 9.007], [7.352, 7.706, 11.185], [1.227, 1.019, 12.475], [8.624, 6.173, 12.336], [6.023, 9.914, 18.171], [8.302, 5.894, 17.337], [0.741, 7.338, 16.969], [0.279, 10.052, 11.853], [8.844, 4.622, 17.193], [1.77, 2.858, 14.28]]}, "structure_after_r2SCAN": {"cell_angstrom": [10.5, 10.5, 28.0], "elements": "Si O O O O O Si Si Si O O Si O O O O Si O Si O O Si Si O O O Si O O Si O O Si Si O Si O Si O O Si Si Si O O O O O Si O O O O O O O O O Si O O O Si O Si O Si O O O Si O Hf Hf Hf O O O O O O O O O O O O Hf Hf Hf O O Hf Hf Hf O Hf Hf O Hf Hf O O O O O Hf O O O Hf Hf O Hf O O O Hf O Hf O O O O O O O O Hf O O O O O O Hf Hf Hf O Hf O O O O B Mg O Mg O O Mg Mg Mg O O O O O Mg B O", "tags": "11100010111010010101100000010100011110001100100101010010101101101001010122221122211221111112112221212121112211112111221221111222221221212221112211111111111111111", "positions_angstrom": [[10.109, 6.972, 11.635], [8.737, 5.131, 9.774], [3.698, 7.613, 9.816], [1.648, 9.165, 5.53], [3.771, 7.743, 5.152], [7.476, 1.032, 5.793], [5.31, 2.681, 12.427], [8.667, 5.42, 8.206], [5.766, 5.09, 14.398], [8.287, 9.332, 8.289], [7.247, 1.153, 9.704], [5.131, 8.196, 5.939], [8.997, 8.788, 14.936], [7.151, 5.95, 8.086], [3.136, 3.356, 7.095], [7.187, 5.861, 14.346], [9.757, 3.975, 6.184], [0.804, 6.104, 11.006], [4.71, 3.02, 7.067], [6.028, 3.055, 10.948], [1.96, 4.383, 9.268], [0.182, 9.459, 6.146], [2.316, 7.725, 5.848], [6.136, 0.165, 7.815], [9.752, 8.157, 5.809], [8.655, 4.036, 7.372], [6.038, 0.501, 6.256], [5.955, 6.383, 11.055], [9.465, 2.635, 5.379], [1.95, 4.951, 10.828], [4.958, 1.707, 6.129], [1.26, 6.576, 5.429], [10.224, 6.617, 5.994], [4.409, 6.932, 11.153], [3.722, 2.633, 12.315], [5.776, 1.882, 9.79], [3.389, 5.859, 16.518], [5.891, 5.716, 7.097], [1.317, 1.88, 8.397], [0.708, 3.971, 6.901], [7.139, 10.147, 8.973], [2.138, 2.496, 12.631], [0.189, 0.71, 8.556], [9.818, 6.382, 7.565], [8.612, 3.782, 13.513], [0.458, 9.828, 7.722], [9.933, 0.17, 5.43], [6.506, 9.218, 10.185], [9.016, 1.282, 6.146], [4.49, 8.307, 12.078], [6.062, 6.858, 5.923], [10.499, 10.504, 9.984], [9.345, 1.273, 7.767], [4.539, 5.926, 7.989], [3.365, 5.647, 11.323], [2.402, 7.455, 7.458], [9.834, 5.909, 14.687], [9.585, 5.311, 5.256], [3.437, 6.797, 15.161], [1.504, 3.715, 11.756], [4.741, 8.423, 7.51], [4.644, 6.252, 14.23], [7.854, 9.689, 14.116], [5.104, 2.772, 8.612], [8.632, 5.334, 13.791], [5.697, 9.625, 5.433], [1.774, 3.389, 7.966], [9.322, 7.842, 10.551], [5.662, 4.224, 6.498], [5.772, 4.065, 13.132], [3.788, 7.325, 8.265], [4.792, 0.77, 10.434], [4.779, 4.627, 22.315], [8.279, 9.879, 22.333], [6.528, 1.962, 21.218], [8.279, 0.847, 20.94], [8.356, 3.862, 16.585], [3.595, 8.366, 15.669], [6.53, 8.585, 22.702], [4.78, 3.374, 20.73], [8.282, 8.629, 20.748], [10.411, 4.554, 17.692], [4.898, 2.144, 17.107], [6.526, 5.774, 22.747], [6.525, 0.528, 22.754], [2.073, 6.731, 14.333], [5.204, 4.566, 18.224], [3.784, 3.843, 16.934], [4.875, 6.438, 18.484], [5.401, 9.169, 16.485], [5.443, 4.175, 15.675], [4.779, 0.846, 20.933], [1.26, 6.07, 18.382], [1.186, 2.504, 18.424], [4.778, 9.881, 22.33], [1.278, 0.848, 20.934], [1.278, 4.628, 22.32], [8.21, 0.66, 18.586], [4.781, 8.626, 20.746], [5.541, 10.004, 11.806], [8.277, 4.626, 22.318], [10.634, 1.911, 15.316], [3.029, 0.531, 22.751], [6.614, 7.109, 19.192], [0.934, 0.348, 17.447], [6.638, 1.908, 19.054], [3.03, 7.217, 21.227], [10.025, 3.335, 22.693], [9.901, 1.807, 19.087], [2.954, 1.761, 19.075], [4.803, 0.942, 18.638], [2.034, 9.264, 16.972], [10.032, 8.587, 22.703], [8.404, 7.618, 18.423], [3.809, 10.026, 17.552], [9.011, 9.42, 17.715], [8.279, 6.102, 20.935], [10.028, 1.965, 21.222], [2.347, 4.323, 18.394], [10.03, 7.218, 21.228], [3.03, 5.775, 22.748], [1.041, 9.509, 15.252], [6.469, 9.709, 14.959], [10.145, 7.055, 19.16], [2.989, 7.088, 18.982], [3.03, 3.335, 22.686], [1.274, 3.375, 20.736], [10.03, 0.53, 22.755], [3.029, 1.964, 21.216], [8.278, 3.375, 20.733], [0.2, 8.123, 12.683], [10.028, 5.775, 22.748], [1.28, 6.1, 20.934], [2.025, 2.69, 16.506], [1.279, 8.625, 20.746], [9.852, 10.552, 15.976], [1.279, 9.882, 22.329], [6.529, 7.217, 21.226], [6.528, 3.333, 22.687], [0.351, 7.582, 14.738], [5.825, 1.228, 12.903], [5.737, 7.358, 16.918], [4.78, 6.1, 20.929], [3.029, 8.587, 22.7], [1.36, 2.484, 15.304], [8.75, 2.561, 15.001], [8.68, 0.595, 14.222], [6.602, 3.353, 17.355], [8.398, 1.288, 16.769], [7.398, 9.222, 12.619], [7.211, 4.765, 10.948], [9.87, 8.693, 9.002], [7.448, 7.745, 11.184], [1.525, 1.06, 12.404], [8.801, 6.18, 12.327], [6.34, 10.061, 18.087], [8.622, 6.106, 17.259], [1.033, 7.46, 16.87], [0.42, 10.155, 11.864], [9.135, 4.816, 17.159], [2.03, 2.939, 14.217]]}, "run_times": ["melt and quench of 2 cells with the learned potential PET-MAD, 64 runs (161 atoms): 2,740 to 5,607 s each on 4 vCPUs (AMD EPYC, Intel Xeon).", "r²SCAN relaxation, 128 runs (161 atoms): 110 to 922 s each on 16 vCPUs (AMD EPYC, Intel Xeon).", "HSE06 single point, 4 runs (161 atoms): 529 to 701 s each on 16 vCPUs (AMD EPYC, Intel Xeon)."]}